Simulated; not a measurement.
{"reaction": "GeCl4(NMe3) → GeCl4 + NMe3", "what": "Loss of NMe3 from tetrachloro(trimethylamine)germanium as a neutral molecule, in the gas", "ligands": {"NMe3": "trimethylamine"}, "about": "Each species is calculated as one uncharged molecule in vacuum, in its lowest form found, whatever its form in a real solid, liquid or vapour. Molecules are chosen to fill series, and some have never been made.", "series": ["Loss of NMe3 from MCl4(NMe3) as a neutral molecule, in the gas", "Loss of L from GeCl4L as a neutral molecule, in the gas"], "method": {"program": "The DFT code, in Gaussian basis sets, with all electrons and scalar relativity (X2C).", "structures": "Shapes, conformers and spins were searched with the learned potential OrbMol-v2. The lowest few of each spin were then relaxed in PBE0-D3(BJ), which also gave the harmonic vibrations. That used x2c-TZVPPall on C and H, and the energies' basis on other atoms.", "energies": "Single points on those structures, each with a search for lower electronic states, in x2c-TZVPPall (quadruple zeta from K on) with added diffuse functions, and with no counterpoise correction. Open shells are unrestricted, and so is a singlet where that lowers it. Each species has the spin that is lowest in ωB97M-V, which is the main method. ωB97M(2) is a double hybrid.", "CCSD(T)": "On restricted Hartree–Fock orbitals, in x2c-TZVPPall, plus MP2's change on going to x2c-QZVPPall with added diffuse functions. Hf to Hg instead have cc-pwCVTZ-PP and cc-pwCVQZ-PP, with core potentials. The valence is correlated, with any shells just under it, and the rest is frozen. It isn't extrapolated to a complete basis.", "thermal_terms": "An ideal gas at 1 bar, of rigid rotors with PBE0-D3(BJ)'s unscaled harmonic vibrations. The entropy of modes under about 100 cm⁻¹ is damped by Grimme's formula. Only one conformer counts, so entropies and free energies of floppy molecules are rough. All the methods share these terms, and the spin–orbit shift.", "charges_and_bond_orders": "Intrinsic charges and spin populations come from the DFT code's own form of intrinsic atomic orbitals, and bond orders are Wiberg–Mayer indices in similar orbitals.", "spin_orbit_coupling": "Only degenerate radicals' first-order lowering is counted, from their PBE0 orbitals, or for a free atom from the DFT code's built-in PBE atom."}, "check_against_measurements": "This reaction counts as unchecked, as the check had too few cases like it. On 25 measured binding enthalpies of neutral ligands (mostly CO on transition metals, and amines and ethers on group 13), ωB97M-V is off by a mean of 13 kJ/mol (12%), and misses the marks that were set beforehand.", "check_of_the_search": "Of 139 random reactions that were searched again, with 2.5 times the effort and other random starts, 0 of 263 species and 2 of 32 saddles came out over 4 kJ/mol lower. The largest fall in a barrier was 41 kJ/mol (13%). The reaction enthalpies moved by a mean of 0.1 kJ/mol (0.04%). That leaves out 1 whose repeat hadn't ended.", "products_less_reactants": {"enthalpy_at_298_K_kJ_per_mol": {"ωB97M-V": 23.0, "PBE0-D3(BJ)": 21.9, "r²SCAN-D4": 22.5, "ωB97M(2)": 23.3, "CCSD(T)": 23.6}, "agreement": "The 5 values agree on its sign. They span 2 kJ/mol, or 7% of ωB97M-V's.", "its_parts_kJ_per_mol": {"ωB97M-V electronic energy": 32.7, "spin–orbit shift": 0.0, "PBE0-D3(BJ) zero-point energy": -9.9, "heating to 298 K": 0.2}, "PBE0-D3(BJ)_entropy_at_298_K_J_per_mol_K": 169, "ωB97M-V_Gibbs_energy_at_1_bar_kJ_per_mol": {"298 K": -27, "500 K": -63, "700 K": -97}, "D3(BJ)_dispersion's_part_of_PBE0's_value_kJ_per_mol": 26.9}, "the_broken_bond_in_PBE0-D3(BJ)": {"ligand": "NMe3", "distances_Å": {"Ge–N": 2.37}, "bond_order": 0.32, "relaxed_force_constant_N_per_m": 22, "ligand's_intrinsic_charge_e": 0.24, "ligand's_Bader_charge_e": 0.15, "electronic_energy_to_part_the_unrelaxed_fragments_kJ_per_mol": 120, "their_relaxation_afterwards_kJ_per_mol": {"the rest": -82, "the ligand": -5}}, "ceilings_on_the_rate": {"method": "A rough ceiling, as no path was searched: the equilibrium constant, times the rate at which the two products would rejoin if every collision of hard spheres 5 Å across did so, and at most kT/h. A barrier to rejoining, a change of spin or the need to line up makes the real rate lower, perhaps by powers of ten. It's the forward rate alone, in the high-pressure limit, so a small molecule at a reactor's pressure can be far slower, and a surface far faster. The rates aren't checked against measurements, and an error of 10 kJ/mol changes one 8-fold at 300 °C. The methods share their entropies, whose error can be tenfold too, and isn't in the spread.", "200 °C": "In every method it's at the cap that kT/h sets, 10^13.0 per s, so the energies don't limit it.", "300 °C": "In every method it's at the cap that kT/h sets, 10^13.1 per s, so the energies don't limit it.", "400 °C": "In every method it's at the cap that kT/h sets, 10^13.1 per s, so the energies don't limit it."}, "species": [{"species": "GeCl4(NMe3)", "name": "tetrachloro(trimethylamine)germanium", "formula": "C3H9Cl4GeN", "spin": "singlet", "starts_relaxed": {"by the learned potential": 40, "by DFT, until clearly higher": 2}, "in_PBE0-D3(BJ)": {"bonds_to_the_centre": [{"ligand": "Cl", "count": 3, "distances_Å": {"Ge–Cl": 2.159}, "bond_order": 0.82, "relaxed_force_constant_N_per_m": 199, "ligand's_intrinsic_charge_e": -0.29}, {"ligand": "Cl", "count": 1, "distances_Å": {"Ge–Cl": 2.191}, "bond_order": 0.78, "relaxed_force_constant_N_per_m": 184, "ligand's_intrinsic_charge_e": -0.35}, {"ligand": "NMe3", "count": 1, "distances_Å": {"Ge–N": 2.37}, "bond_order": 0.32, "relaxed_force_constant_N_per_m": 22, "ligand's_intrinsic_charge_e": 0.24}], "angles_degrees": {"Cl–Ge–Cl": [95, 119], "Cl–Ge–N": [85, 180]}, "centre's_charge_e": {"intrinsic": 0.99, "Bader": 1.98}, "dipole_moment_D": 6.13, "highest_filled_level_eV": -8.29, "orbital_gap_eV": 5.85, "zero_point_energy_kJ_per_mol": 340.9, "entropy_at_298_K_J_per_mol_K": 467, "strongest_harmonic_infrared_bands_[cm⁻¹,km/mol]": [[373, 85], [419, 138], [847, 39], [1520, 34], [3040, 133]], "atoms_Å": "Ge 0.000 0.000 0.000; Cl -1.555 -0.391 -1.446; Cl 1.958 -0.858 -0.297; Cl 0.527 1.969 -0.804; Cl -0.541 0.731 1.957; C -1.973 -2.140 1.296; N -0.568 -2.129 0.873; C 0.278 -2.440 2.030; C -0.372 -3.160 -0.150; H -2.614 -1.923 0.445; H -2.230 -3.126 1.697; H -2.131 -1.389 2.066; H 0.010 -3.424 2.429; H 1.322 -2.450 1.730; H 0.133 -1.691 2.804; H 0.669 -3.173 -0.465; H -1.004 -2.951 -1.010; H -0.636 -4.142 0.259"}}, {"species": "GeCl4", "name": "germanium tetrachloride", "formula": "Cl4Ge", "spin": "singlet", "starts_relaxed": {"by the learned potential": 16, "by DFT, until clearly higher": 3}, "in_PBE0-D3(BJ)": {"bonds_to_the_centre": [{"ligand": "Cl", "count": 4, "distances_Å": {"Ge–Cl": 2.113}, "bond_order": 0.9, "relaxed_force_constant_N_per_m": 276, "ligand's_intrinsic_charge_e": -0.26}], "angles_degrees": {"Cl–Ge–Cl": [109, 110]}, "centre's_charge_e": {"intrinsic": 1.03, "Bader": 1.99}, "dipole_moment_D": 0.0, "highest_filled_level_eV": -9.67, "orbital_gap_eV": 7.15, "zero_point_energy_kJ_per_mol": 15.0, "entropy_at_298_K_J_per_mol_K": 348, "strongest_harmonic_infrared_bands_[cm⁻¹,km/mol]": [[167, 23], [456, 248]], "atoms_Å": "Ge 0.000 0.000 0.000; Cl -0.201 1.581 -1.387; Cl -1.105 0.449 1.744; Cl 2.038 -0.244 0.501; Cl -0.732 -1.786 -0.858"}}, {"species": "NMe3", "name": "trimethylamine", "formula": "C3H9N", "smiles": "CN(C)C", "spin": "singlet"}], "run_times": ["search over shapes, conformers and spins, with the learned potential OrbMol-v2, 3 runs (5 to 18 atoms): 18 to 127 s each on 4 vCPUs (AMD EPYC).", "PBE0-D3(BJ) relaxations and vibrations, in the DFT code (18 atoms): 689 s on 8 vCPUs (Intel Xeon).", "single points in four functionals, with PBE0's charges and bond orders, in the DFT code (18 atoms): 177 s on 8 vCPUs (AMD EPYC).", "PBE0-D3(BJ) relaxations and vibrations, in the DFT code, 2 runs (5 to 13 atoms): 19 to 120 s each on 4 vCPUs (AMD EPYC).", "single points in four functionals, with PBE0's charges and bond orders, in the DFT code, 2 runs (5 to 13 atoms): 26 to 40 s each on 4 vCPUs (AMD EPYC).", "CCSD(T) in a triple-zeta basis, and MP2 in a quadruple-zeta one, in the DFT code (18 atoms): 440 s on 32 vCPUs (AMD EPYC).", "CCSD(T) in a triple-zeta basis, and MP2 in a quadruple-zeta one, in the DFT code, 2 runs (5 to 13 atoms): 21 to 22 s each on 8 vCPUs (AMD EPYC).", "PBE0-D3(BJ) single points of the two unrelaxed fragments, in the DFT code (5 atoms): 10 s on 8 vCPUs (AMD EPYC)."]}